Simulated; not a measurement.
{"reaction": "[Ga(H₂O)₆]³⁺ + C₄H₂O₄²⁻ ⇌ [Ga(C₄H₂O₄)(H₂O)₄]⁺ + 2 H₂O", "what": "Binding of C₄H₂O₄²⁻, to give Ga(III) with 1 × maleate, at a net charge of +1", "ligand": {"name": "maleate", "as_a_neutral_molecule": "C₄H₄O₄", "SMILES_without_its_movable_protons,_and_with_its_donors_numbered": "[O-:1]C(=[O:2])/C=C\\C([O-:3])=[O:4]"}, "about": "An equilibrium in water at 25 °C and infinite dilution, of the sort that decides what wet etches, cleans and polishes dissolve and keep in solution. A complex here has one central atom, and is given in its lowest form found, with whatever number of bound waters that has. Ions and ligands are crossed to fill series, so many of these species would really precipitate, polymerise or react further, or form too slowly to be seen, and none of that is considered.", "series": ["Binding of C₄H₂O₄²⁻, to give M(III) with 1 × maleate, at a net charge of +1", "Binding of L, with a charge of −2, to give Ga(III) with 1 × L, at a net charge of +1", "Binding of C₄H₂O₄²⁻, to give Ga(III) with n × maleate, at a net charge of +3 − 2n"], "method": {"solvent": "There are two models of the water, both inside a continuum. The fuller one gives each solute 12 explicit outer waters, beyond any that are bound to its centre. The other has no outer waters. The continuum has no hydrogen bonds, and hydrates small or highly charged ions too weakly, so without outer waters a reaction that neutralises charge is often too favourable by many powers of ten.", "structures": "The learned potential OrbMol-v2, with a cheap continuum and corrections from DFT, searched the number of bound waters, the donors, the protons' places, the shape and the conformation. The lowest forms were then relaxed in B3LYP-D4 by PySCF, in C-PCM water with SMD's radii, with def2-SVP on H to F, def2-TZVP on heavier atoms (less the main groups' f functions), and diffuse functions on N, chalcogens and halogens. They were ranked by their free energy in ωB97M-V, the main method, less 8 kJ/mol for each bound water, which is our estimate of its gain from outer waters. The lowest was given outer waters, as were any close second and any likely form with one or two more bound waters, which may last only among outer ones. The lowest of those was then taken, by that method and the potential's vibrations, or by DFT's own where those were in doubt. It's used in every method. The model with no outer waters uses the form from which that cluster was begun, which needn't be its own lowest. Except under its clusters, a species is described below as it is with no outer waters.", "outer_waters": "The learned potential searched about 250 arrangements of the outer waters on that form, and B3LYP-D4 relaxed the whole of the likeliest cluster in which the solute keeps its protons and ligands. Its vibrations are from one-sided differences of DFT's forces, less the potential's estimate of their anharmonic error. A solute X has the chemical potential of X(H₂O)₁₂, less that of (H₂O)₁₂ at a twelfth of the liquid's concentration. One minimum so stands for the liquid's many arrangements. Bound waters may come off as it relaxes, which leaves more than 12 outer ones, and those further ones are subtracted at water's own chemical potential. The solute's conformation isn't searched again among the waters, so it may keep an inner hydrogen bond that they would really open. A free ligand, or an ion with only water's ligands, usually has the mean of two or three independent searches. Any CCSD(T) value with outer waters is ωB97M-V's, plus what CCSD(T) changes in the reaction without them, in which each proton is for this counted as H₃O⁺ less H₂O. There is none if a species has another form among the waters.", "free_energies": "All methods share the terms for nuclear motion: a rigid rotor with B3LYP-D4's unscaled harmonic vibrations, from differences of its forces, with Grimme's free-rotor entropy for modes under about 100 cm⁻¹. Small imaginary wavenumbers, which waters' nearly free turns often give, count as real. The terms include the spin's multiplicity and the symmetry number, which for a complex and its clusters is that of its donors on the nearest ideal polyhedron, halved if it's chiral and its ligand isn't. A linear complex has the whole molecule's, if that is larger. Other forms, conformers and orbital degeneracy aren't counted. Solutes are at 1 mol/L, and water is the pure liquid.", "energies": "Final energies are single points by PySCF, in the def2-TZVPD basis with density fitting, in SMD's continuum of water at 25 °C, with SMD18's radii for Br and I and at least 2 Å for each metal. Elements past Kr have def2's scalar-relativistic core potentials, and there is no other relativity, no spin–orbit coupling and no counterpoise correction. The second continuum is C-PCM, with 1.2 times the van der Waals radii (1.32 Å for H, and at least 2.4 Å for metals) and no surface tensions. The values in a vacuum are on the same structures. There most ions with two or more negative charges don't bind their last electrons, which only the basis holds in. CCSD(T) is a composite estimate of its basis limit in a vacuum, with ωB97M-V's solvation energy added: Hartree–Fock in quadruple zeta, MP2's correlation extrapolated from triple and quadruple zeta (both by PySCF), and Psi4's DLPNO-CCSD(T) less its local MP2 in triple zeta, with its normal cut-offs, but for a tight one on pairs and looser ones on triples. The bases are jun-cc-pV(n+d)Z for H, B to F and Al to Cl, cc-pwCVnZ for the d block, and aug-cc-pwCVnZ less its highest diffuse shell for the heavier p block, with core potentials from Cu on. The d block's outer cores and the heavier p block's d shells are correlated, and other cores are frozen. On 14 small reactions of ours, the local approximation was 0.014 eV (0.6% of their mean size) from canonical CCSD(T) on average, and at most 0.04 eV (3%), and bound every complex a little too weakly.", "water": "With outer waters, a water molecule's chemical potential is the step from (H₂O)₁₂ to (H₂O)₁₃, by the means of about 16 searches of each. Without them, it's that of one molecule in the continuum, at 55.34 mol/L.", "properties": "Charges, spins and Wiberg's bond orders are of ωB97M-V's orbitals in SMD, in intrinsic atomic orbitals that are built on the free atoms' Hartree–Fock orbitals. The frontier levels are that calculation's too, where the lowest empty one is often a diffuse state, and the dipole is about the centre of mass.", "tests": "Of 464 species that were searched again with twice the starts, 13 came out over 14 kJ/mol lower with outer waters, which is 2.5 powers of ten in a constant, and 13 as much higher. The largest fall was 25 kJ/mol. Of 925 searches of outer waters on ions that had several, 1 ended over 25 kJ/mol above their middle one, or the lower of two. Such a stray is left out, but wouldn't be noticed in a complex with a ligand, which nearly always has only one. In 189 reactions with no outer waters, ωB97M-V/def2-QZVPPD was 2.9 kJ/mol from the main method on average (4.2% of their free energies' mean size). In 189 reactions with no outer waters, ωB97M-V by Psi4 was 0.9 kJ/mol from the main method on average (1.3% of their free energies' mean size).", "runs": "The runs below include those on rival forms, whose warnings needn't apply to the forms that are used."}, "results": [{"model": "with 12 outer waters", "equation": "[Ga(H₂O)₆]³⁺ + C₄H₂O₄²⁻ ⇌ [Ga(C₄H₂O₄)(H₂O)₄]⁺ + 2 H₂O", "known_error": "Against 553 binding constants that were measured, or follow from measured constants, ωB97M-V's values with 12 outer waters were 2.5 powers of ten off on average (50% of their mean size), with a mean error of +1.8. The other methods' average misses were: PBE0-D3(BJ) 3.3, r²SCAN-D4 2.9, CCSD(T) 2.5 (on 131). Between like-charged cases that differ only in the ion or the ligand, the 2741 changes were off by 67% of their measured mean size, and 92% of the 1754 of a power of ten or more had the right sign. Within one oxidation state, the 2708 changes were off by 67% of their measured mean size, and 92% of the 1736 of a power of ten or more had the right sign. The check of ωB97M-V, whose marks were 2 powers of ten, 50% and 85%, was missed. For the 172 with a ligand that we class, like this one, as binding by two donors, the mean error was +2.3, with a standard deviation of 1.8. For the 22 with this case's charges, the mean error was +1.6, with a standard deviation of 1.7. For the 7 with this ion, the mean error was +3.3, with a standard deviation of 3.2. For the 2 with this ligand, the mean error was +2.3.", "scatter": "Independent searches of one solute's outer waters scatter by about 6 kJ/mol, which here is a standard deviation of about 1.3 in the value.", "log₁₀ K of binding": {"ωB97M-V": 8.2, "PBE0-D3(BJ)": 9.4, "r²SCAN-D4": 8.1, "CCSD(T)": 10.7}, "agreement": "The 4 methods agree in sign, and span 2.6, or 32% of ωB97M-V's value. They share the structures and the model of the water, whose errors aren't in that spread."}, {"model": "with no outer waters", "equation": "[Ga(H₂O)₆]³⁺ + C₄H₂O₄²⁻ ⇌ [Ga(C₄H₂O₄)(H₂O)₄]⁺ + 2 H₂O", "known_error": "Against 553 binding constants that were measured, or follow from measured constants, ωB97M-V's values with no outer waters were 9.3 powers of ten off on average (185% of their mean size), with a mean error of +9.3. The other methods' average misses were: PBE0-D3(BJ) 10.0, r²SCAN-D4 10.1, LC-ωPBE-D3(BJ) 10.4, CCSD(T) 9.1 (on 188). Between like-charged cases that differ only in the ion or the ligand, the 2741 changes were off by 121% of their measured mean size, and 93% of the 1754 of a power of ten or more had the right sign. Within one oxidation state, the 2708 changes were off by 120% of their measured mean size, and 93% of the 1736 of a power of ten or more had the right sign. The check of ωB97M-V, whose marks were 2 powers of ten, 50% and 85%, was missed. For the 172 with a ligand that we class, like this one, as binding by two donors, the mean error was +9.8, with a standard deviation of 4.6. For the 22 with this case's charges, the mean error was +14.4, with a standard deviation of 6.3. For the 7 with this ion, the mean error was +16.2, with a standard deviation of 8.6. For the 2 with this ligand, the mean error was +9.7.", "log₁₀ K of binding": {"ωB97M-V": 21.5, "PBE0-D3(BJ)": 21.7, "r²SCAN-D4": 21.4, "LC-ωPBE-D3(BJ)": 21.8, "CCSD(T)": 24.0}, "agreement": "The 5 methods agree in sign, and span 2.6, or 12% of ωB97M-V's value. They share the structures and the model of the water, whose errors aren't in that spread.", "in_another_continuum": {"ωB97M-V in C-PCM": 35.2}}], "free_energy's_parts_kJ_per_mol": {"ωB97M-V energy in a vacuum": -2421.8, "ωB97M-V SMD solvation": 2309.8, "B3LYP-D4 nuclear motion, with spin and symmetry": -10.7, "total with no outer waters": -122.6, "ωB97M-V change to the model with outer waters": 76.0, "total with 12 outer waters": -46.6}, "species": [{"species": "[Ga(H₂O)₆]³⁺", "spin": "singlet", "coordination_number": 6, "shape": "octahedral", "bonds_to_the_centre": [{"donor": "H₂O", "B3LYP-D4_lengths_Å": [1.991, 1.992, 1.993, 1.997, 1.997, 1.997], "ωB97M-V_bond_orders": [0.4, 0.4, 0.4, 0.41, 0.41, 0.41]}], "ωB97M-V_charges_e": {"Ga": 1.45, "H₂O, on average": 0.26}, "most_positive_proton": {"on": "O", "ωB97M-V_charge_e": 0.459, "B3LYP-D4_bond_length_Å": 0.974}, "ωB97M-V_levels_eV": {"highest filled": -13.334, "lowest empty": 0.024}, "ωB97M-V_dipole_D": 5.44, "ωB97M-V_SMD_solvation_energy_kJ_per_mol": -2002.0, "CCSD_T1_diagnostic": 0.0099, "B3LYP-D4_zero_point_energy_kJ_per_mol": 399.4, "symmetry_number": 24, "searched": {"relaxations by the learned potential": 264, "constitutions ranked by DFT": 7, "forms that DFT began to relax": 4}, "its_clusters_with_outer_waters": [{"hydrogen_bonds_given_to_the_outer_waters": 12, "hydrogen_bonds_taken_from_them": 1, "ωB97M-V_charge_on_them_e": 1.03, "B3LYP-D4_bonds_to_the_centre_Å": {"H₂O": [1.981, 1.985, 1.989, 1.994, 2.031, 2.034]}, "ωB97M-V_chemical_potential_less_that_with_no_outer_waters_kJ_per_mol": -91.6}, {"hydrogen_bonds_given_to_the_outer_waters": 12, "hydrogen_bonds_taken_from_them": 2, "ωB97M-V_charge_on_them_e": 1.04, "B3LYP-D4_bonds_to_the_centre_Å": {"H₂O": [1.981, 1.982, 1.991, 1.997, 2.013, 2.026]}, "ωB97M-V_chemical_potential_less_that_with_no_outer_waters_kJ_per_mol": -92.7}, {"hydrogen_bonds_given_to_the_outer_waters": 12, "hydrogen_bonds_taken_from_them": 1, "ωB97M-V_charge_on_them_e": 1.04, "B3LYP-D4_bonds_to_the_centre_Å": {"H₂O": [1.988, 1.988, 1.991, 1.993, 2.008, 2.031]}, "ωB97M-V_chemical_potential_less_that_with_no_outer_waters_kJ_per_mol": -103.5}]}, {"species": "C₄H₂O₄²⁻", "spin": "singlet", "ωB97M-V_most_negative_donor's_charge_e": -0.79, "ωB97M-V_levels_eV": {"highest filled": -9.112, "lowest empty": 1.179}, "ωB97M-V_dipole_D": 7.71, "ωB97M-V_SMD_solvation_energy_kJ_per_mol": -893.0, "CCSD_T1_diagnostic": 0.019, "B3LYP-D4_zero_point_energy_kJ_per_mol": 148.7, "symmetry_number": 1, "searched": {"relaxations by the learned potential": 176, "constitutions ranked by DFT": 1, "forms that DFT began to relax": 2}, "its_clusters_with_outer_waters": [{"hydrogen_bonds_given_to_the_outer_waters": 0, "hydrogen_bonds_taken_from_them": 9, "ωB97M-V_charge_on_them_e": -0.61, "ωB97M-V_chemical_potential_less_that_with_no_outer_waters_kJ_per_mol": -40.2}, {"hydrogen_bonds_given_to_the_outer_waters": 0, "hydrogen_bonds_taken_from_them": 8, "ωB97M-V_charge_on_them_e": -0.58, "ωB97M-V_chemical_potential_less_that_with_no_outer_waters_kJ_per_mol": -35.7}, {"hydrogen_bonds_given_to_the_outer_waters": 0, "hydrogen_bonds_taken_from_them": 9, "ωB97M-V_charge_on_them_e": -0.61, "ωB97M-V_chemical_potential_less_that_with_no_outer_waters_kJ_per_mol": -31.8}]}, {"species": "[Ga(C₄H₂O₄)(H₂O)₄]⁺", "spin": "singlet", "coordination_number": 6, "shape": "octahedral", "opposite_each_other": ["H₂O and H₂O", "H₂O and carboxyl O of C₄H₂O₄", "H₂O and carboxyl O of C₄H₂O₄"], "bonds_to_the_centre": [{"donor": "carboxyl O of C₄H₂O₄", "B3LYP-D4_lengths_Å": [1.909, 1.91], "ωB97M-V_bond_orders": [0.5, 0.5]}, {"donor": "H₂O", "B3LYP-D4_lengths_Å": [2.038, 2.041, 2.041, 2.044], "ωB97M-V_bond_orders": [0.37, 0.37, 0.37, 0.36]}], "ωB97M-V_charges_e": {"Ga": 1.36, "C₄H₂O₄": -1.29, "H₂O, on average": 0.23}, "most_positive_proton": {"on": "O", "ωB97M-V_charge_e": 0.452, "B3LYP-D4_bond_length_Å": 0.974}, "ωB97M-V_levels_eV": {"highest filled": -10.193, "lowest empty": 0.338}, "ωB97M-V_dipole_D": 23.68, "ωB97M-V_SMD_solvation_energy_kJ_per_mol": -523.5, "CCSD_T1_diagnostic": 0.0146, "B3LYP-D4_zero_point_energy_kJ_per_mol": 424.4, "symmetry_number": 2, "searched": {"relaxations by the learned potential": 220, "constitutions ranked by DFT": 29, "forms that DFT began to relax": 9}, "other_forms": [{"form": "[Ga(C₄H₂O₄)(H₂O)₅]⁺", "spin": "singlet", "shape": "octahedral", "donors": {"carboxyl O of C₄H₂O₄": 1, "H₂O": 5}, "free_energy_above_it_with_no_outer_waters_kJ_per_mol": {"ωB97M-V": 5.7, "PBE0-D3(BJ)": 2.1, "r²SCAN-D4": -3.0, "LC-ωPBE-D3(BJ)": 9.1}}], "B3LYP-D4_harmonic_wavenumbers_cm⁻¹": "42 67 72 85 91 132 144 148 160 171 185 196 199 210 217 233 252 290 307 349 360 382 385 416 439 485 499 518 533 590 666 673 699 719 731 747 750 859 860 933 995 1022 1219 1333 1405 1408 1582 1595 1597 1605 1630 1634 1717 3176 3189 3716 3719 3722 3726 3787 3791 3792 3797", "B3LYP-D4_atoms_Å": "Ga 0.000 0.000 0.000; O 0.436 -1.167 -1.448; C -0.067 -1.355 -2.629; O 0.437 -2.158 -3.422; C -1.306 -0.636 -3.067; C -1.698 0.633 -2.863; C -1.016 1.759 -2.146; O -0.368 1.559 -1.039; O -1.115 2.889 -2.636; H -1.924 -1.246 -3.733; H -2.604 0.964 -3.379; O 0.591 -1.446 1.309; O -1.937 -0.618 0.177; O 1.957 0.585 0.097; O -0.417 1.086 1.677; H -0.052 -1.682 2.001; H 0.851 -2.282 0.883; H -2.170 -1.424 -0.316; H -2.246 -0.754 1.090; H 2.364 0.599 0.980; H 2.127 1.457 -0.299; H 0.225 1.023 2.406; H -0.547 2.036 1.507", "forms_compared_with_outer_waters": {"about": "Each is from its own search, and as DFT left it. Their free energies are by ωB97M-V and the learned potential's vibrations, and are unsure by about 10 kJ/mol. ", "forms": [{"form": "[Ga(C₄H₂O₄)(H₂O)₄]⁺", "spin": "singlet", "shape": "octahedral", "donors": {"carboxyl O of C₄H₂O₄": 2, "H₂O": 4}, "free_energy_kJ_per_mol": 0}, {"form": "[Ga(C₄H₂O₄)(H₂O)₅]⁺", "spin": "singlet", "shape": "octahedral", "donors": {"carboxyl O of C₄H₂O₄": 1, "H₂O": 5}, "free_energy_kJ_per_mol": 15}]}, "its_clusters_with_outer_waters": [{"hydrogen_bonds_given_to_the_outer_waters": 8, "hydrogen_bonds_taken_from_them": 4, "ωB97M-V_charge_on_them_e": 0.52, "B3LYP-D4_bonds_to_the_centre_Å": {"carboxyl O of C₄H₂O₄": [1.934, 1.958], "H₂O": [1.981, 2.002, 2.012, 2.023]}, "ωB97M-V_chemical_potential_less_that_with_no_outer_waters_kJ_per_mol": -73.8}], "the_first_cluster's_B3LYP-D4_atoms_Å": "Ga 0.000 0.000 0.000; O 0.748 -0.631 -1.668; C 0.324 -0.841 -2.861; O 0.955 -1.569 -3.653; C -0.937 -0.220 -3.369; C -1.561 0.912 -3.001; C -1.240 1.929 -1.951; O -0.831 1.594 -0.777; O -1.460 3.121 -2.235; H -1.343 -0.748 -4.237; H -2.422 1.218 -3.604; O 0.939 -1.497 0.963; O -1.652 -1.066 -0.243; O 1.734 1.017 0.228; O -0.694 0.662 1.757; H 0.713 -1.604 1.918; H 1.022 -2.392 0.525; H -1.609 -2.032 -0.503; H -2.473 -0.863 0.290; H 1.950 1.321 1.163; H 1.826 1.838 -0.344; H -0.415 0.127 2.544; H -0.535 1.629 1.949; O 1.250 -3.758 -0.381; H 1.935 -3.478 -1.056; H 1.605 -4.540 0.068; O 2.322 0.211 4.736; H 3.161 -0.272 4.815; H 2.168 0.594 5.615; O -0.213 4.535 -0.242; H -0.342 5.492 -0.319; H -0.779 4.118 -0.942; O -0.203 3.253 2.181; H -0.251 3.761 1.331; H -0.778 3.720 2.805; O 3.901 -0.593 -0.661; H 4.399 -0.836 0.134; H 3.138 -0.070 -0.329; O 2.279 2.040 2.590; H 1.448 2.558 2.649; H 2.274 1.429 3.359; O 0.255 -1.095 3.540; H 0.991 -0.707 4.075; H -0.296 -1.611 4.147; O 2.983 -2.770 -2.161; H 2.318 -2.348 -2.756; H 3.342 -2.017 -1.635; O -3.841 -0.310 1.043; H -3.676 0.666 1.020; H -3.848 -0.545 1.984; O 2.007 3.216 -1.203; H 1.305 3.815 -0.851; H 2.847 3.656 -1.003; O -1.384 -3.553 -1.074; H -1.898 -4.222 -0.598; H -0.439 -3.741 -0.852; O -3.188 2.350 0.748; H -3.001 2.789 1.591; H -2.307 2.199 0.353"}], "run_times": ["a search by a learned potential (OrbMol-v2, with a cheap continuum), with single points by B3LYP-D4 in C-PCM water in PySCF, 3 runs (3 to 22 atoms): 18 to 231 s each on 8 vCPUs (AMD EPYC).", "relaxation of the likeliest forms by B3LYP-D4 in C-PCM water, in PySCF, 2 runs (19 to 26 atoms): 287 to 947 s each on 8 vCPUs (AMD EPYC).", "a search by a learned potential (OrbMol-v2, with a cheap continuum), with single points and forces by B3LYP-D4 in C-PCM water in PySCF (22 atoms): 124 s on 8 vCPUs (Intel Xeon).", "relaxation of the likeliest forms by B3LYP-D4 in C-PCM water, in PySCF, 2 runs (3 to 10 atoms): 17 to 430 s each on 4 vCPUs (AMD EPYC).", "vibrations by B3LYP-D4 in C-PCM water, in PySCF, 2 runs (3 to 10 atoms): 5 to 171 s each on 4 vCPUs (AMD EPYC, Intel Xeon).", "def2-TZVPD single points in PySCF, in four functionals in SMD water, and in ωB97M-V also in C-PCM and a vacuum, 6 runs (3 to 23 atoms): 11 to 1,303 s each on 4 vCPUs (AMD EPYC, Intel Xeon).", "vibrations by B3LYP-D4 in C-PCM water, in PySCF, 3 runs (19 to 26 atoms): 291 to 1,523 s each on 16 vCPUs (AMD EPYC, Intel Xeon).", "a search of outer waters by a learned potential (OrbMol-v2, with a cheap continuum), 8 runs (46 to 62 atoms): 555 to 1,480 s each on 32 vCPUs (AMD EPYC, Intel Xeon).", "relaxation with outer waters by B3LYP-D4 in C-PCM water, in PySCF, 7 runs (46 to 59 atoms): 665 to 1,720 s each on 16 vCPUs (AMD EPYC, Intel Xeon).", "vibrations with outer waters by B3LYP-D4 in C-PCM water, in PySCF, 12 runs (46 to 59 atoms): 1,542 to 2,678 s each on 32 vCPUs (AMD EPYC, Intel Xeon).", "def2-TZVPD single points in PySCF, in three functionals in SMD water, 6 runs (46 to 55 atoms): 734 to 1,044 s each on 16 vCPUs (AMD EPYC, Intel Xeon).", "a search by a learned potential (OrbMol-v2, with a cheap continuum), with single points and forces by B3LYP-D4 in C-PCM water in PySCF (26 atoms): 992 s on 16 vCPUs (Intel Xeon).", "def2-TZVPD single points in PySCF, in four functionals in SMD water, and in ωB97M-V also in C-PCM and a vacuum, 3 runs (26 atoms): 490 to 633 s each on 8 vCPUs (AMD EPYC).", "relaxation with outer waters by B3LYP-D4 in C-PCM water, in PySCF (62 atoms): 810 s on 32 vCPUs (AMD EPYC).", "def2-TZVPD single points in PySCF, in three functionals in SMD water, 2 runs (59 to 62 atoms): 1,009 to 1,289 s each on 32 vCPUs (AMD EPYC)."]}